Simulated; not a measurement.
{"formula": "K2LiPu3O12", "space_group": "R-3m", "property": "relaxed structure and formation energy", "method": {"name": "r²SCAN", "program": "dft", "known_error": "On compounds of Pa to Cm in our tests, with or without rVV10, it missed over 50 measured formation enthalpies by 0.07 to 0.08 eV per atom and 147 volumes by 2.2% on average."}, "notes": ["The values with spin–orbit coupling rest on a further run, with no atom moved and the spins started along c. All the others leave it out. With Pa to Cm we haven't tested the coupling's effect on the formation energy against measurement, and it can differ much between functionals and between programs.", "The hull is built from a list of measured and predicted phases of these elements, in the same method. Most of those were relaxed by a learned potential and then loosely by DFT, which in a few left the potential's cell as it was.", "In our tests the cohesive energies of Th to Cm missed by up to 1 eV per atom.", "The density takes Pu's mass number as 244.", "A label such as O1 counts that element's sites, in the structure's order.", "The formation energy is relative to bcc K, bcc Li, distorted δ-Pu (not its usual form, antiferromagnetic in r²SCAN, unlike the real metal) and O₂ molecules.", "Our list of phases has no other structure of this formula, so none was compared.", "A partly filled 5f shell has several states in r²SCAN, and a calculation can end in one that is up to 0.1 eV per atom above the lowest, with another gap and another ranking of the magnetic orders.", "The moments on plutonium are the spins alone, without the orbital moment, which opposes the spin and is usually as large or larger. The real moments on plutonium, and their order, may be quite different, or they may vanish.", "Plutonium has no stable isotope, so this crystal is radioactive.", "With spin–orbit coupling a gap in r²SCAN is usually too narrow, so it needn't be nearer the real one than the gap without.", "r²SCAN can choose the wrong magnetic order, or give one to a crystal that really has none."], "caution": "Some of these results are doubtful; see the notes after them.", "structure": {"cell": {"a": 7.804, "c": 16.885}, "sites": [["K", "6c", 0, 0, 0.3727], ["Li", "3a", 0, 0, 0], ["Pu", "9d", 0.5, 0, 0.5], ["O", "18h", 0.1306, 0.8694, 0.195], ["O", "18h", 0.1284, 0.8716, 0.9349]], "relaxed_in": "r²SCAN", "before_relaxation": {"source": "a calculated one from the Alexandria database", "space_group": "R-3m", "cell": {"a": 7.876, "c": 17.355}, "sites": [["K", "6c", 0, 0, 0.3738], ["Li", "3a", 0, 0, 0], ["Pu", "9d", 0.5, 0, 0.5], ["O", "18h", 0.1302, 0.8698, 0.1914], ["O", "18h", 0.1316, 0.8684, 0.9352]]}}, "values": {"formation_energy_eV_per_atom": -2.333, "energy_above_hull_meV_per_atom": 77, "cohesive_energy_eV_per_atom": 4.95, "band_gap_eV": 1.22, "gap_is_direct": false, "least_direct_gap_eV": 1.3, "density_g_per_cm3": 5.65, "volume_Å3_per_atom": 16.49, "magnetic_order": "ferrimagnetic", "kind_of_order_is_decided_in_this_method": false, "net_moment_μB_per_formula_unit": 1.0, "formation_energy_with_spin_orbit_eV_per_atom": -2.424, "band_gap_with_spin_orbit_eV": 0.89, "dimensions_of_bonding": 3, "is_polar": false, "nearest_neighbours_Å": {"Pu–O": 1.79, "Li–O": 2.05, "K–O": 3.21}, "neighbours": {"K": "9 O (3 at 3.21, 3 at 3.28 and 3 at 3.48 Å) [3 more O at 3.80 Å]", "Li": "6 O at 2.05 Å [LiO₆ octahedron, angles 86 to 94°]", "Pu": "6 O (2 at 1.79 and 4 at 2.11 Å, the nearest two 180° apart) [PuO₆ octahedron, uneven bonds, angles 87 to 93°]", "O1": "2 Pu at 2.11 Å (135° apart) and 2 K at 3.21 and 3.48 Å", "O2": "1 Pu at 1.79 Å, 1 Li at 2.05 Å and 1 K at 3.28 Å"}, "shortest_distances_of_other_pairs_Å": {"Li–Pu": 3.6, "Pu–Pu": 3.9}, "lowest_mixture_of_other_formulas": [{"formula": "K2Pu2O7", "space_group": "P-1", "share_of_atoms": 0.611, "formation_energy_eV_per_atom": -2.639, "structure_is_by_analogy": true}, {"formula": "Li2PuO4", "space_group": "Pnma", "share_of_atoms": 0.194, "formation_energy_eV_per_atom": -2.549, "structure_is_by_analogy": true}, {"formula": "O2", "space_group": "C2/m", "share_of_atoms": 0.111, "formation_energy_eV_per_atom": -0.028, "structure_is_from": "the Materials Project"}, {"formula": "PuO2", "space_group": "Fm-3m", "share_of_atoms": 0.083, "formation_energy_eV_per_atom": -3.581, "structure_is_from": "the Materials Project"}], "energy_above_that_mixture_meV_per_atom": 77}, "notes_on_the_results": {"notes": ["DFT reaches this structure both by itself and after a learned potential has taken the relaxation's first steps. No distortion of lower symmetry was looked for, except any that an order of spins or orbitals brings, so the crystal may be unstable against one.", "Through its 6 O, Li shares corners with 6 Pu. Through its 6 O, Pu shares corners with 2 Li and 4 Pu (Pu–O–Pu 135°). That count leaves out K.", "The magnetic order is undecided, since the lowest states are too close to rank with confidence.", "The band gap runs from the top of the valence bands at Γ in the minority spin to the bottom of the conduction bands at Γ in the other. The least direct gap within one spin lies at Γ. r²SCAN puts the filled 5f levels of plutonium too high and the empty ones too low, so the real gap may be much wider than r²SCAN's, as it was by 1.5 to 2 eV in our tests of three dioxides."]}, "run_times": {"relaxation_and_ground_state": ["The learned potential PET-OMat, first guess at the structure, which DFT may not use (18 atoms): 8 s on 4 vCPUs (Intel Xeon).", "r²SCAN single point, 5 runs (18 atoms): from 10 s (50 k-points, light settings) to 33 s (50 k-points, spin-polarised, light settings) on 4 vCPUs, summing to 1.8 min.", "r²SCAN single point, 14 runs (spin-polarised): from 10 s (36 atoms, 25 k-points, light settings) to 99 s (36 atoms, 98 k-points) on 16 vCPUs (Intel Xeon), summing to 9.4 min.", "r²SCAN relaxation, 2 runs (18 atoms, spin-polarised): 28 s (3×3×3 k-mesh, 5 steps) and 51 s (50 k-points, 9 steps) on 16 vCPUs (Intel Xeon).", "r²SCAN single point with band energies, 3 runs (18 atoms, spin-polarised): from 15 s (3×3×3 k-mesh, bands at 11 k-points) to 88 s (196 k-points, bands at 113 k-points) on 16 vCPUs (Intel Xeon), summing to 2.6 min.", "r²SCAN+SOC single point with band energies, 2 runs (18 atoms, 3×3×3 k-mesh): 2.6 min (bands at 11 k-points) and 10 min (with a search for the band edges over many further k-points) on 16 vCPUs (Intel Xeon).", "Together these used 7.2 vCPU-hours."]}}